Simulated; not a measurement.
{"formula": "Rh3Bi", "space_group": "Pm-3m", "property": "band gap", "method": {"name": "HSE06, without phonons or spin–orbit coupling, but for the values that name the coupling", "program": "dft", "known_error": "In our tests HSE06 closed several narrow gaps, of up to 0.3 eV, and an optical one of 0.75 eV. A zero can also be false where the real crystal has a lower symmetry."}, "values": {"band_gap_eV": 0.0, "band_gap_with_spin_orbit_eV": 0.0}, "structure": {"cell": {"a": 4.001}, "sites": [["Rh", "3c", 0, 0.5, 0.5], ["Bi", "1a", 0, 0, 0]], "relaxed_in": "r²SCAN", "starting_structure": "a calculated one from the Alexandria database"}, "ground_state": {"method": "r²SCAN", "program": "dft", "energy_above_hull_meV_per_atom": 89, "band_gap_eV": 0.0, "band_gap_with_spin_orbit_eV": 0.0, "magnetic_order": "none"}, "notes_on_the_results": {"notes": ["When HSE06 is made self-consistent with spin–orbit coupling, there is still no gap."]}, "run_times": {"this_property": ["HSE06 single point with band energies (4 atoms, 256 k-points, bands at 2 k-points): 10 s on 16 vCPUs (Intel Xeon).", "r²SCAN+SOC single point with band energies (4 atoms, 500 k-points, with a search for the band edges over many further k-points): 7 s on 4 vCPUs (AMD EPYC).", "HSE06+SOC single point with band energies (4 atoms, 256 k-points, bands at 1 k-point): 30 s on 16 vCPUs (AMD EPYC).", "Together these used 11 vCPU-minutes."]}}